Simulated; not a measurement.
{"material": "amorphous Al₆₄B₂₁Zr₁₅ oxynitride with 14% N", "family": "silicate glasses and oxynitrides", "design": {"base": "Al", "second": "B", "second_percent": 21, "third": "Zr", "third_percent": 15, "fourth": null, "fourth_percent": 0, "nitrogen": 14}, "nominal_atomic_percent": {"Al": 25.89, "B": 8.5, "N": 8.34, "O": 51.21, "Zr": 6.07}, "method": "One cell of this glass, which learned potentials quenched from the melt and DFT then relaxed. One cell's values scatter about the glass's. Springs kept the hot anions from pairing. So fast a quench leaves more disorder than a real glass has, and the composition may really crystallise or unmix. VASP then calculated the cells in r²SCAN+rVV10 at one k-point, without spin. A cell counts as relaxed if no force is over 0.15 eV/Å. A learned potential proposes how the ions follow a strain or a field, and directions in which it slides are pinned. That can leave one cell's modulus a fifth too high. The moduli are Voigt's averages, an upper bound. Neighbours are counted within 1.32 times the cation's usual distance to its three nearest anions, and their means are over the cations. The mean bond length averages each kind of bond's median. The formation energy is from the elements' crystals and molecules, whose runs had their own cutoff and k-meshes, with no correction. The electrons' responses are plain r²SCAN's. The spectrum is of independent electrons on a finer mesh, with the empty bands raised by HSE06's shift. Tauc's line is fitted where α is 30,000 to 200,000 per cm, and no gap is given where it ends well below the cells' lowest transitions. The index is at 633 nm, from ε∞ in a finite field, with that spectrum's dispersion.", "check_against_measurements": {"summary": "Against measurements on dense films and bulk glasses of oxides and oxynitrides, this method's mean error, and its root-mean-square error in a change, were: density 1% low and 5% (45 cases); Young's modulus 18% low and 21% (29 cases); index 1% high and 3% (34 cases); dielectric constant κ 3% low and 37% (76 cases); Tauc gap 13% low and 23% (31 cases, and 1 with no value). Over amorphous materials of all sorts, they were 1% high and 2% for 50 bond lengths, and 1% high and 13% for 53 coordination numbers. No formation energy or thermal conductivity was compared.", "properties": {"density": {"bar": "met", "least_change_taken_as_resolved": "12%"}, "Young's modulus": {"bar": "missed, with an error in a change of 21% (23% among films), against a bar of 11% and 64% for predicting no change", "least_change_taken_as_resolved": "26%"}, "refractive index": {"bar": "missed, with an error in a change of 4.1% among films, against a bar of 3.5% and 19% for predicting no change", "least_change_taken_as_resolved": "7%"}, "dielectric constant κ": {"bar": "missed, with an error in a change of 37% (45% among films), against a bar of 15% and 90% for predicting no change", "least_change_taken_as_resolved": "57%"}, "Tauc gap": {"bar": "missed, with an error in a change of 23%, against a bar of 9% and 39% for predicting no change", "least_change_taken_as_resolved": "26%"}, "mean bond length": {"bar": "missed, with an error in a change of 2.7% among films, against a bar of 2% and 22% for predicting no change", "least_change_taken_as_resolved": "4%"}, "mean coordination number": {"bar": "missed, with an error in a change of 13% (15% among films), against a bar of 10% and 69% for predicting no change", "least_change_taken_as_resolved": "17%"}}}, "caution": "Some of these results are doubtful; see the notes after them.", "atoms_in_the_cell": {"Al": 26, "B": 9, "N": 9, "O": 51, "Zr": 6}, "density_g_per_cm3": 3.362, "youngs_modulus_gpa": 141.0, "mean_coordination": 4.415, "mean_bond_length_angstrom": 1.825, "formation_energy_ev_per_atom": -2.823, "bulk_modulus_gpa": 110.628, "shear_modulus_gpa": 54.754, "failures": [], "structure_from_the_learned_potential": {"cubic_cell_side_angstrom": 10.418, "positions_angstrom": {"Al": [[5.574, 4.155, 0.589], [1.583, 0.547, 10.122], [3.957, 8.567, 10.346], [4.486, 1.749, 2.944], [1.349, 5.322, 2.249], [0.847, 5.134, 6.584], [6.618, 9.727, 9.349], [6.463, 1.193, 4.744], [3.293, 5.932, 4.856], [9.42, 3.728, 8.526], [1.81, 8.641, 4.998], [6.718, 8.995, 6.485], [8.434, 5.96, 6.62], [4.834, 0.305, 7.33], [8.897, 4.814, 4.027], [3.798, 2.939, 8.923], [1.601, 3.528, 10.347], [6.818, 2.13, 9.58], [2.308, 6.178, 9.578], [0.266, 2.318, 5.732], [5.728, 4.534, 3.247], [2.553, 10.093, 2.155], [7.553, 2.577, 2.13], [3.967, 7.868, 7.325], [6.12, 5.766, 5.912], [9.029, 0.347, 0.877]], "B": [[8.643, 0.769, 6.303], [2.003, 9.833, 7.344], [4.581, 6.557, 1.665], [5.403, 5.297, 8.118], [2.196, 7.481, 1.482], [7.457, 7.674, 4.342], [9.89, 7.111, 4.683], [2.02, 1.063, 4.441], [10.34, 6.558, 8.498]], "N": [[6.637, 1.149, 2.924], [7.107, 7.398, 5.753], [8.666, 7.119, 3.832], [1.395, 6.502, 0.786], [4.888, 4.988, 4.814], [10.065, 6.22, 5.76], [5.536, 5.678, 1.801], [3.667, 7.503, 1.393], [9.136, 5.774, 8.395]], "O": [[3.29, 7.579, 9.004], [10.408, 3.629, 9.911], [5.682, 8.873, 0.151], [9.158, 1.837, 1.84], [7.478, 4.01, 3.154], [1.645, 3.698, 1.685], [3.936, 1.825, 7.481], [1.554, 8.547, 2.049], [9.884, 1.051, 6.791], [6.091, 0.749, 8.514], [1.083, 9.217, 6.535], [4.968, 2.153, 4.693], [2.113, 1.888, 5.682], [1.452, 0.011, 8.399], [2.386, 2.087, 9.754], [6.621, 8.461, 3.566], [2.905, 4.514, 9.633], [7.361, 0.505, 0.186], [0.077, 3.61, 7.024], [10.091, 0.173, 9.923], [10.115, 3.419, 4.336], [4.718, 4.068, 7.721], [7.914, 8.597, 8.903], [4.779, 6.324, 7.23], [8.051, 2.7, 8.506], [2.662, 1.848, 3.364], [1.199, 0.742, 1.5], [2.448, 10.076, 4.178], [3.091, 7.537, 5.657], [7.977, 1.566, 5.484], [10.079, 5.451, 2.704], [2.402, 4.75, 5.899], [5.773, 10.353, 5.804], [5.51, 8.857, 7.807], [4.942, 3.282, 2.199], [1.156, 5.948, 8.192], [2.894, 9.885, 0.22], [6.807, 5.437, 7.618], [8.677, 9.311, 1.804], [3.343, 9.652, 7.166], [5.606, 5.499, 9.568], [0.418, 7.958, 4.175], [8.438, 6.726, 0.722], [7.732, 4.883, 5.425], [5.131, 2.748, 9.978], [4.341, 0.061, 2.299], [0.011, 7.868, 8.798], [7.183, 3.315, 0.588], [0.546, 1.067, 4.287], [2.458, 5.957, 3.376], [8.256, 9.898, 6.722]], "Zr": [[0.53, 2.302, 2.694], [9.739, 7.517, 2.008], [7.501, 6.62, 9.485], [6.391, 9.758, 2.079], [9.871, 9.648, 8.148], [3.829, 3.231, 5.97]]}}, "structure_relaxed_by_dft": {"cubic_cell_side_angstrom": 10.416, "positions_angstrom": {"Al": [[5.563, 4.147, 0.579], [1.576, 0.54, 10.111], [3.965, 8.566, 10.33], [4.486, 1.752, 2.939], [1.304, 5.312, 2.259], [0.846, 5.15, 6.581], [6.617, 9.718, 9.338], [6.457, 1.182, 4.742], [3.285, 5.932, 4.842], [9.404, 3.731, 8.498], [1.832, 8.644, 4.997], [6.72, 8.996, 6.511], [8.413, 5.995, 6.625], [4.825, 0.305, 7.335], [8.902, 4.73, 4.028], [3.783, 2.936, 8.923], [1.583, 3.525, 10.35], [6.812, 2.13, 9.564], [2.304, 6.165, 9.577], [0.28, 2.303, 5.749], [5.733, 4.53, 3.235], [2.558, 10.07, 2.133], [7.542, 2.559, 2.112], [3.968, 7.861, 7.332], [6.109, 5.774, 5.905], [9.014, 0.353, 0.86]], "B": [[8.644, 0.772, 6.302], [2.005, 9.844, 7.338], [4.59, 6.549, 1.657], [5.404, 5.291, 8.11], [2.208, 7.453, 1.487], [7.454, 7.718, 4.356], [9.899, 7.138, 4.703], [2.039, 1.057, 4.447], [10.339, 6.557, 8.517]], "N": [[6.617, 1.145, 2.917], [7.103, 7.403, 5.765], [8.691, 7.273, 3.858], [1.41, 6.474, 0.793], [4.885, 4.996, 4.795], [10.063, 6.266, 5.797], [5.561, 5.682, 1.787], [3.682, 7.51, 1.396], [9.129, 5.781, 8.399]], "O": [[3.293, 7.558, 9.009], [10.395, 3.631, 9.879], [5.684, 8.875, 0.151], [9.154, 1.829, 1.832], [7.476, 3.977, 3.152], [1.585, 3.688, 1.69], [3.926, 1.819, 7.486], [1.557, 8.537, 2.026], [9.886, 1.057, 6.798], [6.092, 0.747, 8.505], [1.09, 9.221, 6.523], [4.974, 2.158, 4.693], [2.119, 1.877, 5.705], [1.445, 0.035, 8.384], [2.374, 2.086, 9.759], [6.569, 8.48, 3.584], [2.903, 4.502, 9.639], [7.358, 0.517, 0.165], [0.079, 3.619, 7.014], [10.104, 0.165, 9.927], [10.123, 3.392, 4.353], [4.705, 4.061, 7.713], [7.91, 8.579, 8.893], [4.777, 6.32, 7.223], [8.029, 2.714, 8.478], [2.668, 1.88, 3.383], [1.214, 0.732, 1.504], [2.473, 10.072, 4.166], [3.107, 7.539, 5.656], [7.973, 1.561, 5.473], [10.046, 5.477, 2.769], [2.399, 4.754, 5.888], [5.772, 10.35, 5.815], [5.504, 8.855, 7.826], [4.942, 3.285, 2.186], [1.158, 5.934, 8.198], [2.884, 9.868, 0.199], [6.811, 5.43, 7.6], [8.661, 9.335, 1.804], [3.348, 9.644, 7.182], [5.607, 5.485, 9.565], [0.478, 7.933, 4.165], [8.483, 6.767, 0.73], [7.745, 4.925, 5.394], [5.128, 2.736, 9.966], [4.321, 0.078, 2.281], [0.032, 7.869, 8.82], [7.183, 3.314, 0.574], [0.555, 1.041, 4.308], [2.456, 5.94, 3.354], [8.259, 9.894, 6.723]], "Zr": [[0.526, 2.266, 2.709], [9.766, 7.58, 2.051], [7.509, 6.597, 9.521], [6.37, 9.746, 2.079], [9.879, 9.629, 8.14], [3.823, 3.223, 5.966]]}}, "notes_on_the_results": {"known_limit": "Over the 6 cells of amorphous Al₆₄B₂₁Zr₁₅ oxynitride with 14% N, 3 of the 51 B atoms have only two neighbours. The learned potential's fast quench often leaves such atoms, so boron's coordination here, and the properties that depend on it, needn't be a real glass's."}, "run_times": ["melt and quench on the learned potential PET-MAD-S 1.6 (with VASP's single points, to correct its pressure), 6 runs (99 to 101 atoms): 2,576 to 4,483 s each on 4 vCPUs (AMD EPYC, Intel Xeon).", "r²SCAN+rVV10 relaxation in VASP, 6 runs (99 to 101 atoms): 207 to 498 s each on 16 vCPUs (AMD EPYC, Intel Xeon).", "r²SCAN response to a field in VASP, 4 runs (99 to 101 atoms): 538 to 859 s each on 16 vCPUs (AMD EPYC, Intel Xeon).", "r²SCAN+rVV10 force constants in VASP, 4 runs (99 to 101 atoms): 438 to 581 s each on 16 vCPUs (AMD EPYC, Intel Xeon).", "r²SCAN+rVV10 elastic constants in VASP, 6 runs (99 to 101 atoms): 534 to 822 s each on 16 vCPUs (AMD EPYC, Intel Xeon).", "HSE06 levels in VASP, 4 runs (99 to 101 atoms): 117 to 183 s each on 16 vCPUs (AMD EPYC).", "r²SCAN optical spectrum in VASP, 4 runs (99 to 101 atoms): 345 to 392 s each on 16 vCPUs (AMD EPYC, Intel Xeon)."]}